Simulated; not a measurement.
{"formula": "In3O4F", "space_group": "Cc", "property": "orbital make-up of the electronic states", "method": {"name": "r²SCAN, with Löwdin's projections of the states", "program": "our DFT code", "known_error": "In our tests on 61 crystals, our DFT code and VASP agreed within 0.05 eV on a centre and 1 point on a share nine times in ten, but another choice of orbitals often changes a share by 10 to 60% of itself, and typically moves a centre by 0.1 eV, or by 0.3 for an early metal's d and 0.7 for a metal's p."}, "notes": ["Our DFT code projects the states on free atoms' orbitals, made orthogonal by Löwdin's method, and our own script averages over energy, so counts and shares are approximate.", "A shell's centre is the mean energy of the middle 80% of its filled states, over all its element's atoms, and its marks are the means around their 10% and 90% points. Its count includes its share of the bonds, so a formally empty shell has one too.", "What a shell has below the lowest energy that is counted, as in the 2s bands of N, O and F, is left out, so its count can be short.", "Energies are from the valence-band top, and states are counted down to −12 eV, or −17 for In 5s. A shell may have gaps between its marks, so its centre is a mean and needn't be a level. Weight in a distant band can pull a mark far out, and the centre too.", "The shares of the highest filled and the lowest empty state are means over any states that are degenerate with them. Those within 0.3 eV can differ, since a flatter band nearby can outweigh that state.", "The rest of the states lies in shells that aren't named, such as most elements' outer s, or in no orbital, as between the atoms.", "These states are calculated without spin–orbit coupling, which would split In 5p.", "The remaining notes are on the crystal's structure and ground state.", "The gap of an oxide of Zn, Cd, In or tetravalent Sn in r²SCAN is often half the real one."], "structure": {"cell": {"a": 11.121, "b": 5.526, "c": 7.474, "beta": 110.4}, "sites": [["In", "4a", 0, 0.004, 0], ["In", "4a", 0.1108, 0.4925, 0.2129], ["In", "4a", 0.3568, 0.0183, 0.2698], ["O", "4a", 0.0608, 0.3426, 0.4391], ["O", "4a", 0.1789, 0.1661, 0.1466], ["O", "4a", 0.4058, 0.1678, 0.5511], ["O", "4a", 0.4883, 0.3032, 0.2424], ["F", "4a", 0.298, 0.3435, 0.8416]], "relaxed_in": "r²SCAN", "starting_structure": "a calculated one from the Alexandria database"}, "values": {"filled_shells": {"In 5s": {"electrons_per_atom": 0.5, "centre_eV": -4.51, "lower_mark_eV": -6.0, "upper_mark_eV": -2.3}, "In 5p": {"electrons_per_atom": 0.7, "centre_eV": -2.85, "lower_mark_eV": -5.2, "upper_mark_eV": -1.0}, "O 2p": {"electrons_per_atom": 4.9, "centre_eV": -1.64, "lower_mark_eV": -4.2, "upper_mark_eV": -0.2}, "F 2p": {"electrons_per_atom": 5.5, "centre_eV": -4.36, "lower_mark_eV": -5.7, "upper_mark_eV": -2.6}}, "shares_within_0.3_eV_of_the_valence_band_top_percent": {"O 2p": 95, "In 5p": 1, "the rest": 4}, "shares_within_0.3_eV_of_the_conduction_band_bottom_percent": {"In 5s": 64, "O 2p": 6, "In 5p": 5, "the rest": 24}, "shares_of_the_highest_filled_state_percent": {"O 2p": 95, "the rest": 4}, "shares_of_the_lowest_empty_state_percent": {"In 5s": 71, "In 5p": 2, "O 2p": 1, "the rest": 25}}, "ground_state": {"method": "r²SCAN", "program": "our DFT code", "energy_above_hull_meV_per_atom": 84, "magnetic_order": "none"}, "run_times": {"this_property": ["Our DFT code, r²SCAN single point with density of states (16 atoms, 100 k-points, 1,152-point k-mesh for the density of states): 59 s on 16 vCPUs (AMD EPYC)."]}}